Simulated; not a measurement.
{"formula": "Si3As4", "space_group": "P-43m", "property": "Seebeck coefficient against doping and temperature", "of": {"carriers": "holes"}, "method": {"name": "Boltzmann equation at a constant relaxation time, on r²SCAN's bands with spin–orbit coupling", "program": "The DFT code and BoltzTraP2 26.3.1", "known_error": "In our tests on 18 doped crystals with gaps under 1 eV in r²SCAN, it missed 76 measured coefficients by 24 μV/K in the median, and nine in ten by under 100."}, "notes": ["BoltzTraP2 interpolated the bands from 360 k-points that symmetry leaves distinct, and misses further points near the edges by about 1 meV.", "Each mass is that of one parabolic band with as many holes and the same conductivity or Seebeck coefficient. Those are of the holes alone, and count the undoped crystal's own among them.", "While one sign of carrier conducts, the coefficient depends on how the relaxation time changes with energy, and not on its length. The second set of values has scattering in proportion to the density of states, which in doped crystals missed measurements by more, nearly always falling short, and sometimes had the wrong sign.", "Doping only moves the Fermi level in the static crystal's bands, which is crude at 10²¹ per cm³. Phonon drag and polarons are left out, and whether the crystal can be so doped or so heated isn't calculated."], "caution": "Some of these results are doubtful; see the notes after them.", "values": {"net_doping_per_cm3": [1e+18, 1e+19, 1e+20, 1e+21], "seebeck_coefficient_microvolt_per_K": {"300 K": [626, 428, 234, 71], "600 K": [634, 509, 314, 135], "900 K": [74, 430, 365, 181]}, "seebeck_coefficient_with_scattering_by_density_of_states_microvolt_per_K": {"300 K": [577, 380, 197, 46], "600 K": [301, 464, 273, 91], "900 K": [-309, 46, 308, 131]}, "conductivity_over_relaxation_time_1e18_per_ohm_m_s": {"300 K": [0.064, 0.63, 6.2, 53], "600 K": [0.061, 0.56, 5.5, 50], "900 K": [0.39, 0.63, 5.1, 48]}, "undoped_seebeck_coefficient_microvolt_per_K": {"600 K": -6, "900 K": 1}, "undoped_seebeck_coefficient_with_scattering_by_density_of_states_microvolt_per_K": {"600 K": -478, "900 K": -329}, "undoped_conductivity_over_relaxation_time_1e18_per_ohm_m_s": {"600 K": 0.025, "900 K": 0.39}, "undoped_carriers_of_each_sign_per_cm3": {"600 K": 2e+17, "900 K": 3.4e+18}, "fermi_level_below_the_valence_band_top_eV": {"300 K": [-0.12, -0.06, 0.0, 0.12], "600 K": [-0.3, -0.18, -0.06, 0.1], "900 K": [-0.4, -0.32, -0.14, 0.07]}, "conductivity_mass_in_electron_masses": {"300 K": [0.44, 0.45, 0.46, 0.53], "600 K": [0.51, 0.51, 0.51, 0.56], "900 K": [0.55, 0.55, 0.56, 0.59]}, "seebeck_mass_in_electron_masses": {"300 K": [2.8, 2.8, 2.8, 2.5], "600 K": [2.6, 2.6, 2.6, 2.6], "900 K": [2.7, 2.7, 2.7, 2.7]}, "highest_power_factor_over_relaxation_time_1e10_W_per_m_K2_s": {"300 K": 39, "600 K": 92, "900 K": 160}, "doping_at_that_power_factor_per_cm3": {"300 K": 3e+20, "600 K": 9e+20, "900 K": 1e+21}, "seebeck_coefficient_at_that_power_factor_microvolt_per_K": {"300 K": 162, "600 K": 140, "900 K": 181}, "gap_of_these_bands_eV": 0.67}, "structure": {"cell": {"a": 5.328}, "sites": [["Si", "3c", 0, 0.5, 0.5], ["As", "4e", 0.224, 0.224, 0.224]], "relaxed_in": "r²SCAN", "starting_structure": "a calculated one from the Materials Project"}, "ground_state": {"method": "r²SCAN", "program": "dft", "energy_above_hull_meV_per_atom": 68, "magnetic_order": "none"}, "notes_on_the_results": {"notes": ["The undoped crystal's own electrons and holes change the coefficient by 10 μV/K or more up to 10¹⁸ per cm³ at 600 K and up to 10¹⁹ at 900 K, and the second set's often at heavier doping and lower temperature too. Those values hang on the gap, and on giving electrons and holes the same relaxation time. r²SCAN usually makes a gap too narrow. HSE06 gives these bands a gap of 0.92 eV.", "The bands have a gap of 0.67 eV, against a gap of 0.68 eV without spin–orbit coupling.", "Within 0.3 eV of their top, the valence bands have maxima at a point near k = (0.17, 0.17, 0) (12 valleys), at Γ (one valley, 0.05 eV lower), at a point near k = (0.46, 0.46, 0.46) (one valley, in one spin–orbit branch, 0.13 eV lower), at Γ (one valley, 0.24 eV lower) and further off at other points. Here k is in the reciprocal axes of the conventional cell. Valleys with a barrier of under 15 meV between them count as one. Where the coupling parts the spins, a valley that is named for a point may lie beside it.", "The undoped values hang on the gap, and the coefficient above all on the assumption that electrons and holes have the same relaxation time. At 900 K the two sets disagree even in its sign, so the bands alone don't settle it. At 300 K the gap is too wide for the sums to give them.", "The highest power factor is sought among the dopings of 10¹⁷ to 10²¹ per cm³ that give the coefficient the carriers' own sign, and leave the Fermi level within 0.5 eV of the gap. At 900 K it is still rising at one of those limits.", "The remaining notes are on the crystal's structure and ground state.", "At its size, the gap in r²SCAN is typically 20 to 40% too narrow, by our tests, and can be under half the real one."]}, "run_times": {"this_property": ["r²SCAN+SOC single point with band energies (7 atoms, 128 k-points, bands at 19 k-points): 29 s on 4 vCPUs (Intel Xeon).", "r²SCAN+SOC single point with band energies, 3 runs (7 atoms, 128 k-points): from 20 s (bands at 115 k-points) to 35 s (bands at 171 k-points) on 16 vCPUs (Intel Xeon), summing to 78 s.", "BoltzTraP2, band interpolation and Boltzmann transport (7 atoms, 18 bands, 360 irreducible k-points): 7 s on 4 vCPUs (AMD EPYC).", "BoltzTraP2, band interpolation and search for valleys (7 atoms, 18 bands, 360 irreducible k-points): 7 s on 4 vCPUs (AMD EPYC).", "Together these used 24 vCPU-minutes."]}}